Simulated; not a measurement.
{"formula": "RbKAgF6", "space_group": "Cm", "property": "orbital make-up of the electronic states", "method": {"name": "r²SCAN, with Löwdin's projections of the states", "program": "our DFT code", "known_error": "In our tests on 61 crystals, our DFT code and VASP agreed within 0.05 eV on a centre and 1 point on a share nine times in ten, but another choice of orbitals often changes a share by 10 to 60% of itself, and typically moves a centre by 0.1 eV, or by 0.3 for an early metal's d and 0.7 for a metal's p."}, "notes": ["Our DFT code projects the states on free atoms' orbitals, made orthogonal by Löwdin's method, and our own script averages over energy, so counts and shares are approximate.", "A shell's centre is the mean energy of the middle 80% of its filled states, over all its element's atoms, and its marks are the means around their 10% and 90% points. Its count includes its share of the bonds, so a formally empty shell has one too.", "What a shell has below the lowest energy that is counted, as in the 2s bands of N, O and F, is left out, so its count can be short.", "Energies are from the valence-band top, and states are counted down to −12 eV, or −17 for Rb 4p and K 3p. A shell may have gaps between its marks, so its centre is a mean and needn't be a level. Weight in a distant band can pull a mark far out, and the centre too.", "The shares of the highest filled and the lowest empty state are means over any states that are degenerate with them. Those within 0.3 eV can differ, since a flatter band nearby can outweigh that state.", "The rest of the states lies in shells that aren't named, such as most elements' outer s, or in no orbital, as between the atoms. Most metals' empty p shells aren't projected on, so their neighbours' counts and shares take in part of that weight.", "These states are calculated without spin–orbit coupling, which would split Rb 4p.", "The remaining notes are on the crystal's structure and ground state.", "r²SCAN can choose the wrong magnetic order, or give one to a crystal that really has none."], "caution": "The crystal's structure or ground state is in some doubt; see the notes after the results.", "values": {"filled_shells": {"Rb 4p": {"electrons_per_atom": 6.0, "centre_eV": -7.43, "lower_mark_eV": -7.5, "upper_mark_eV": -6.7}, "K 3p": {"electrons_per_atom": 6.0, "centre_eV": -10.48, "lower_mark_eV": -10.5, "upper_mark_eV": -10.4}, "Ag 4d": {"electrons_per_atom": 8.6, "centre_eV": -4.9, "lower_mark_eV": -6.5, "upper_mark_eV": -1.3}, "F 2p": {"electrons_per_atom": 5.6, "centre_eV": -2.35, "lower_mark_eV": -4.9, "upper_mark_eV": -1.2}}, "shares_within_0.3_eV_of_the_valence_band_top_percent": {"F 2p": 65, "Ag 4d": 33, "the rest": 2}, "shares_within_0.3_eV_of_the_conduction_band_bottom_percent": {"F 2p": 59, "Ag 4d": 39, "the rest": 3}, "shares_of_the_highest_filled_state_percent": {"F 2p": 65, "Ag 4d": 33, "the rest": 2}, "shares_of_the_lowest_empty_state_percent": {"F 2p": 56, "Ag 4d": 40, "the rest": 4}}, "structure": {"cell": {"a": 10.416, "b": 5.764, "c": 4.718, "beta": 90.13}, "sites": [["Rb", "2a", 0, 0, 0], ["K", "2a", 0.3441, 0, 0.5614], ["Ag", "2a", 0.6709, 0, 0.2842], ["F", "2a", 0.4946, 0, 0.0638], ["F", "2a", 0.844, 0, 0.5115], ["F", "4b", 0.0966, 0.259, 0.5138], ["F", "4b", 0.2466, 0.2573, 0.0585]], "relaxed_in": "r²SCAN", "starting_structure": "a calculated one from the Alexandria database"}, "ground_state": {"method": "r²SCAN", "program": "our DFT code", "energy_above_hull_meV_per_atom": 4, "magnetic_order": "antiferromagnetic"}, "notes_on_the_results": {"notes": ["The highest energy at which Rb 4p holds most of the states is −7.24 eV, and the next band begins 0.40 eV above that. The highest energy at which K 3p holds most of the states is −10.44 eV, and the next band begins 2.85 eV above that.", "The remaining notes are on the crystal's structure and ground state.", "Without a U, the gap in r²SCAN of a compound with moments on an open d shell can be several times too narrow."]}, "run_times": {"this_property": ["Our DFT code, r²SCAN single point with density of states (18 atoms, 90 k-points, 720-point k-mesh for the density of states, spin-polarised): 7.2 min on 16 vCPUs (Intel Xeon)."]}}